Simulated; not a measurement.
{"formula": "V2WO8", "space_group": "Cm", "property": "second-order optical susceptibility", "method": {"name": "r²SCAN perturbation theory to third order, for the electrons at low frequency with the ions held", "program": "The DFT code, with our own scripts for the figures over directions", "known_error": "In our tests on 17 crystals with gaps over 1.5 eV in r²SCAN, a main entry was typically 15% from the one measured with infrared light and at worst 3 times it, in NaNO₂, and small entries were far rougher."}, "notes": ["The response has local fields but no excitons, and keeps r²SCAN's own gap, which is about 1.6 eV on its k-mesh, though a mesh can miss the band edges.", "d is half of χ⁽²⁾, in Voigt's notation with x, y and z along a, b and c. Symmetry, and Kleinman's at low frequency, gives the entries that aren't listed, and all change sign in the inverted crystal.", "A powder's d is Kurtz and Perry's root mean square over orientations, which ignores phase matching. The largest d is a size, without its sign.", "Miller's ratio is the powder's d over the cube of the mean linear susceptibility.", "The values leave out spin–orbit coupling.", "The remaining notes are on the crystal's structure and ground state.", "The gap in r²SCAN is typically 20 to 30% too narrow, by our tests."], "values": {"powder_d_pm_per_V": 5.75, "largest_d_with_pump_and_harmonic_polarised_alike_pm_per_V": 9.03, "light_polarised_for_that_d": "at θ = 61° from z and φ = 180° from x", "d_pm_per_V": {"d32": 5.08, "d31": 4.96, "d11": -4.83, "d33": 2.69, "d12": 1.25, "d13": 0.04}, "refractive_indices_for_light_polarised": {"at θ = 4° from z and φ = 180° from x": 1.988, "along b": 2.422, "at θ = 86° from z and φ = 0° from x": 2.512}, "miller_ratio_pm_per_V": 0.069}, "structure": {"cell": {"a": 18.967, "b": 3.665, "c": 4.107, "beta": 90.12}, "sites": [["V", "2a", 0, 0, 0], ["V", "2a", 0.3792, 0, 0.2066], ["W", "2a", 0.1899, 0, 0.0252], ["O", "2a", 0.0007, 0, 0.6158], ["O", "2a", 0.0908, 0, 0.0978], ["O", "2a", 0.1898, 0, 0.6052], ["O", "2a", 0.2884, 0, 0.1023], ["O", "2a", 0.3777, 0, 0.5907], ["O", "2a", 0.4806, 0, 0.0955], ["O", "2a", 0.6894, 0, 0.1147], ["O", "2a", 0.8981, 0, 0.112]], "relaxed_in": "r²SCAN", "starting_structure": "a calculated one from the Alexandria database"}, "ground_state": {"method": "r²SCAN", "program": "dft", "energy_above_hull_meV_per_atom": 23, "magnetic_order": "none"}, "run_times": {"this_property": ["r²SCAN DFPT Raman tensors and χ⁽²⁾ with their ground state (11 atoms, 64 k-points, further k-points of its own for the field's response): 2.5 min on 16 vCPUs (AMD EPYC)."]}}